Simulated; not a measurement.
{"material": "amorphous Ti₇₂Ta₂₈ oxide", "family": "optical oxide films and glasses", "design": {"base": "Ti", "second": "Ta", "second_percent": 28, "third": null, "third_percent": 0, "fourth": null, "fourth_percent": 0}, "nominal_atomic_percent": {"O": 68.15, "Ta": 8.92, "Ti": 22.93}, "method": "One cell of this glass, which learned potentials quenched from the melt and DFT then relaxed. One cell's values scatter about the glass's. Springs kept the hot anions from pairing. So fast a quench leaves more disorder than a real glass has, and the composition may really crystallise or unmix. VASP then calculated the cells in r²SCAN+rVV10 at one k-point, without spin. A cell counts as relaxed if no force is over 0.15 eV/Å. A learned potential proposes how the ions follow a strain or a field, and directions in which it slides are pinned. That can leave one cell's modulus a fifth too high. The moduli are Voigt's averages, an upper bound. Neighbours are counted within 1.32 times the cation's usual distance to its three nearest anions, and their means are over the cations. The mean bond length averages each kind of bond's median. The formation energy is from the elements' crystals and molecules, whose runs had their own cutoff and k-meshes, with no correction. The electrons' responses are plain r²SCAN's. The spectrum is of independent electrons on a finer mesh, with the empty bands raised by HSE06's shift. Tauc's line is fitted where α is 30,000 to 200,000 per cm, and no gap is given where it ends well below the cells' lowest transitions. The index is at 633 nm, from ε∞ in a finite field, with that spectrum's dispersion.", "check_against_measurements": {"summary": "Against measurements on dense films and bulk glasses of oxides and oxynitrides, this method's mean error, and its root-mean-square error in a change, were: density 1% low and 5% (45 cases); Young's modulus 18% low and 21% (29 cases); index 1% high and 3% (34 cases); dielectric constant κ 3% low and 37% (76 cases); Tauc gap 13% low and 23% (31 cases, and 1 with no value). Over amorphous materials of all sorts, they were 1% high and 2% for 50 bond lengths, and 1% high and 13% for 53 coordination numbers. No formation energy or thermal conductivity was compared.", "properties": {"density": {"bar": "met", "least_change_taken_as_resolved": "12%"}, "Young's modulus": {"bar": "missed, with an error in a change of 21% (23% among films), against a bar of 11% and 64% for predicting no change", "least_change_taken_as_resolved": "26%"}, "refractive index": {"bar": "missed, with an error in a change of 4.1% among films, against a bar of 3.5% and 19% for predicting no change", "least_change_taken_as_resolved": "7%"}, "dielectric constant κ": {"bar": "missed, with an error in a change of 37% (45% among films), against a bar of 15% and 90% for predicting no change", "least_change_taken_as_resolved": "57%"}, "Tauc gap": {"bar": "missed, with an error in a change of 23%, against a bar of 9% and 39% for predicting no change", "least_change_taken_as_resolved": "26%"}, "mean bond length": {"bar": "missed, with an error in a change of 2.7% among films, against a bar of 2% and 22% for predicting no change", "least_change_taken_as_resolved": "4%"}, "mean coordination number": {"bar": "missed, with an error in a change of 13% (15% among films), against a bar of 10% and 69% for predicting no change", "least_change_taken_as_resolved": "17%"}}}, "atoms_in_the_cell": {"O": 66, "Ta": 8, "Ti": 23}, "density_g_per_cm3": 5.366, "youngs_modulus_gpa": 109.21, "mean_coordination": 5.871, "mean_bond_length_angstrom": 1.968, "formation_energy_ev_per_atom": -3.211, "static_dielectric_constant": 26.997, "refractive_index": 2.377, "tauc_gap_ev": 4.226, "bulk_modulus_gpa": 75.792, "shear_modulus_gpa": 43.343, "electronic_dielectric_constant": 5.336, "hse06_gap_between_levels_at_gamma_ev": 4.384, "failures": [], "structure_from_the_learned_potential": {"cubic_cell_side_angstrom": 10.382, "positions_angstrom": {"O": [[4.65, 7.262, 3.822], [10.118, 2.989, 7.117], [3.527, 8.259, 1.239], [1.1, 8.622, 7.627], [7.571, 2.903, 3.708], [4.233, 1.461, 8.697], [7.925, 5.576, 3.314], [9.26, 7.554, 2.133], [9.242, 9.024, 9.927], [5.806, 2.028, 5.376], [1.283, 6.427, 3.202], [5.883, 7.705, 0.226], [2.605, 2.558, 1.679], [7.827, 4.938, 7.042], [6.347, 2.834, 7.709], [4.877, 5.692, 1.69], [9.271, 1.205, 9.2], [9.273, 0.794, 4.066], [6.229, 10.191, 7.59], [4.716, 7.819, 6.583], [9.123, 8.871, 6.938], [3.912, 9.092, 8.819], [6.796, 8.059, 2.494], [0.997, 8.632, 1.841], [3.674, 2.829, 6.471], [8.657, 4.03, 9.322], [7.054, 7.212, 5.388], [9.03, 4.052, 5.258], [6.123, 0.695, 2.913], [1.011, 9.583, 4.608], [0.725, 6.886, 9.997], [3.029, 6.729, 8.385], [3.644, 5.39, 5.673], [2.956, 4.545, 3.57], [8.659, 9.995, 1.803], [9.363, 6.51, 7.976], [9.11, 2.269, 1.36], [10.364, 6.462, 5.555], [2.935, 3.856, 8.802], [1.577, 1.795, 8.357], [6.956, 9.809, 5.11], [6.859, 7.719, 8.126], [0.801, 4.765, 8.156], [4.108, 0.714, 0.847], [1.252, 1.688, 5.672], [2.172, 7.536, 5.693], [9.958, 4.904, 1.63], [2.343, 5.332, 0.879], [8.225, 6.669, 10.382], [0.852, 0.635, 2.362], [7.014, 4.122, 1.083], [9.286, 8.472, 4.377], [8.208, 1.784, 5.966], [6.107, 5.119, 9.121], [5.855, 4.642, 5.11], [1.229, 4.377, 5.714], [6.87, 1.845, 10.312], [3.319, 10.139, 6.304], [1.898, 0.346, 10.365], [0.926, 2.977, 10.375], [3.275, 10.186, 3.141], [4.932, 3.231, 2.919], [4.451, 3.304, 0.286], [0.111, 3.151, 3.493], [3.386, 1.908, 4.212], [6.925, 9.801, 10.303]], "Ta": [[5.744, 8.896, 9.092], [4.44, 1.355, 2.592], [8.319, 3.999, 2.328], [2.876, 1.938, 9.978], [1.931, 3.2, 7.165], [7.221, 3.495, 5.898], [2.09, 5.568, 9.375], [0.629, 2.398, 1.888]], "Ti": [[7.355, 8.768, 6.542], [4.98, 7.444, 1.938], [9.914, 2.266, 5.149], [10.092, 8.029, 8.754], [6.111, 3.46, 9.916], [8.254, 0.787, 0.249], [2.441, 0.391, 4.904], [9.98, 2.81, 8.993], [3.705, 4.361, 1.856], [7.396, 0.964, 4.308], [5.251, 1.481, 7.192], [1.936, 5.875, 4.832], [9.806, 5.087, 6.684], [4.199, 3.639, 4.743], [7.957, 7.312, 3.701], [10.032, 9.484, 2.911], [7.805, 5.653, 8.911], [0.451, 6.528, 1.644], [7.865, 8.236, 0.8], [3.118, 8.409, 7.261], [0.319, 8.319, 5.801], [5.138, 6.557, 5.344], [2.446, 9.699, 1.448]]}}, "structure_relaxed_by_dft": {"cubic_cell_side_angstrom": 10.371, "positions_angstrom": {"O": [[4.634, 7.245, 3.835], [10.098, 3.001, 7.106], [3.496, 8.224, 1.244], [1.108, 8.619, 7.62], [7.566, 2.894, 3.714], [4.226, 1.461, 8.676], [7.877, 5.563, 3.299], [9.227, 7.558, 2.147], [9.253, 9.022, 9.953], [5.799, 2.023, 5.367], [1.253, 6.416, 3.199], [5.86, 7.714, 0.233], [2.619, 2.547, 1.69], [7.832, 4.951, 7.036], [6.352, 2.827, 7.696], [4.898, 5.691, 1.681], [9.25, 1.204, 9.163], [9.269, 0.786, 4.064], [6.21, 10.165, 7.578], [4.729, 7.817, 6.614], [9.12, 8.843, 6.949], [3.873, 9.091, 8.816], [6.773, 8.068, 2.504], [0.971, 8.625, 1.847], [3.689, 2.83, 6.467], [8.671, 4.036, 9.311], [7.043, 7.197, 5.391], [9.02, 4.06, 5.244], [6.123, 0.691, 2.886], [1.012, 9.572, 4.604], [0.726, 6.878, 9.989], [3.015, 6.722, 8.364], [3.645, 5.375, 5.689], [2.973, 4.558, 3.569], [8.633, 10.001, 1.813], [9.377, 6.495, 7.989], [9.118, 2.274, 1.337], [10.345, 6.458, 5.555], [2.952, 3.85, 8.792], [1.558, 1.807, 8.346], [6.953, 9.802, 5.108], [6.879, 7.692, 8.123], [0.816, 4.753, 8.147], [4.106, 0.711, 0.825], [1.252, 1.694, 5.669], [2.175, 7.526, 5.68], [9.921, 4.926, 1.616], [2.346, 5.321, 0.896], [8.207, 6.664, 0.012], [0.875, 0.635, 2.386], [7.007, 4.09, 1.068], [9.264, 8.461, 4.39], [8.206, 1.782, 5.954], [6.1, 5.104, 9.103], [5.854, 4.637, 5.117], [1.227, 4.368, 5.701], [6.874, 1.835, 10.281], [3.327, 10.137, 6.282], [1.874, 0.349, 10.361], [0.95, 2.987, 0.001], [3.28, 10.169, 3.127], [4.937, 3.229, 2.923], [4.443, 3.296, 0.298], [0.098, 3.162, 3.479], [3.388, 1.906, 4.205], [6.938, 9.777, 10.238]], "Ta": [[5.717, 8.864, 9.058], [4.432, 1.356, 2.575], [8.315, 3.987, 2.32], [2.885, 1.944, 9.965], [1.937, 3.198, 7.148], [7.222, 3.497, 5.899], [2.094, 5.561, 9.375], [0.639, 2.394, 1.889]], "Ti": [[7.346, 8.739, 6.528], [4.964, 7.44, 1.948], [9.903, 2.28, 5.152], [10.075, 8.041, 8.742], [6.102, 3.442, 9.884], [8.248, 0.762, 0.234], [2.44, 0.394, 4.887], [9.985, 2.8, 8.989], [3.716, 4.363, 1.848], [7.388, 0.956, 4.279], [5.251, 1.47, 7.171], [1.94, 5.865, 4.812], [9.804, 5.082, 6.688], [4.204, 3.631, 4.742], [7.935, 7.294, 3.694], [10.012, 9.487, 2.931], [7.802, 5.651, 8.903], [0.437, 6.545, 1.627], [7.84, 8.229, 0.806], [3.098, 8.41, 7.26], [0.31, 8.305, 5.794], [5.12, 6.547, 5.367], [2.428, 9.686, 1.44]]}}, "run_times": ["melt and quench on the learned potential PET-MAD-S 1.6, 6 runs (97 to 104 atoms): 4,672 to 7,988 s each on 4 vCPUs (Intel Xeon).", "r²SCAN+rVV10 relaxation in VASP, 6 runs (97 to 104 atoms): 509 to 8,505 s each on 16 vCPUs (AMD EPYC, Intel Xeon).", "r²SCAN response to a field in VASP, 4 runs (97 to 104 atoms): 1,057 to 1,952 s each on 16 vCPUs (AMD EPYC, Intel Xeon).", "r²SCAN+rVV10 force constants in VASP, 4 runs (97 to 104 atoms): 527 to 894 s each on 16 vCPUs (Intel Xeon).", "r²SCAN+rVV10 elastic constants in VASP, 6 runs (97 to 104 atoms): 962 to 2,219 s each on 16 vCPUs (AMD EPYC, Intel Xeon).", "HSE06 levels in VASP, 4 runs (97 to 104 atoms): 216 to 333 s each on 16 vCPUs (AMD EPYC, Intel Xeon).", "r²SCAN optical spectrum in VASP, 4 runs (97 to 104 atoms): 519 to 1,307 s each on 16 vCPUs (AMD EPYC, Intel Xeon)."]}